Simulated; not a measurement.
{"title": "CH₂F₂ breaking its C–F bond, on bare 4H-SiC(11-20)", "sort": "an etchant's dissociation", "process": "chemical etching, by neutral molecules or atoms in a vacuum, with no ions, light or solvent", "equation": "the surface + CH₂F₂(g) → CH₂ (on 1 Si) + 2 F (each on 1 Si)", "notation": "A star marks an atom that is bound to the rest of the solid, a dot a dangling bond, and (g) one molecule or atom in the gas.", "surface": "bare 4H-SiC(11-20).", "molecules": ["CH₂F₂, difluoromethane"], "series": [{"series": "A molecule breaks one of its bonds on a bare surface (the surface: bare 4H-SiC(11-20))", "what_changes": "the etchant", "here": "CH₂F₂"}, {"series": "A molecule breaks one of its bonds on a bare surface (the etchant: CH₂F₂)", "what_changes": "the surface and its site", "here": "bare 4H-SiC(11-20)"}], "method": {"slab": "The slab was cut from the bulk crystal, with 7 atomic layers and a bare, relaxed back. The lowest 3 are held. The best arrangements from annealing with the learned potential PET-MAD-S were at most 0.01 eV lower in DFT. For this record DFT relaxed all but the 48 held atoms of the slab's 112 (Si₅₆C₅₆), in a periodic cell of 10.65 by 10.07 Å at 90° (1.07 nm²) that is 25 Å high.", "dft": "Plane-wave PAW DFT, with a cutoff of 570 eV (around which the plane waves fade out), a 2×2 mesh of k-points shifted from Γ by 0.5 and 0.5 of a step, Gaussian smearing of 0.01 eV and a dipole correction. Each gas is one molecule in a box, at the same cutoff. Structures were converged on r²SCAN+rVV10's own forces, to 0.03 eV/Å unless a doubt says otherwise, by our optimiser, in which a learned potential only chooses the next point. Each energy is then a single point with a search for lower electronic states, magnetic ones included. The values in HSE06-D3(BJ), rev-vdW-DF2 and RPBE are such single points on r²SCAN+rVV10's structures, and not those methods' own minima or saddles. RPBE has no dispersion term, so can put a state that dispersion binds, as it does a large adsorbed molecule, far too high.", "search": "Paths were searched with the potential PET-MAD (PET-MAD-S 1.6, learned from r²SCAN without spin), with D3(BJ) added. From 6 choices of reacting atoms it relaxed 112 poses with the bonds half made, tried to climb from 18 of them to saddles, and drove the bonds from 10 other starts, and found 16 paths, repeats included. The choices were of these sorts: with only F drawn to Si; with F drawn to Si and C to C; with F drawn to Si and C to Si. 5 of the lowest paths were then tried in DFT. The record gives one that runs downhill from the gas if there is one, and otherwise the lowest, preferring those without side reactions. Each saddle has a negative curvature in DFT, and was followed down on both sides. A lower path, or another reaction altogether, may exist. Any barrier between the gas and the path's start wasn't searched for in DFT. Beside those counts, a second search from 40 new starts, with another learned potential, offered DFT no further path. The lowest product was sought from poses of the whole gas, and then by 637 relaxations in another learned potential, with the fragments set down at random sites or as in like cases' products. DFT relaxed 5 of the forms that those searches gave. The times that are listed leave out those searches' runs on the potentials.", "zero_point_terms": "They are harmonic, from the vibrations of 8 atoms at and around the reacting bonds, with all the others held.", "warnings": "The optimiser's points go through the program's interface for dynamics, which can warn of a trajectory's energy whenever the search jumps to an unrelated structure. A real change of electronic state at a given structure shows against its single point, and is then listed as a doubt."}, "known_errors": ["This sort of step hasn't been checked against measurements. Where 17 saddles from the same search were set against experiments, mostly for small molecules on silicon and metals, r²SCAN+rVV10's energy from the gas was off by 0.38 eV on average (70% of their mean size), and too low in 16.", "In a random 44 steps with a whole barrier, a harder search from another seed moved that by a mean 0.04 eV (3%), and lowered no highest saddle by over 0.05 eV, but in two it found only a barrier 0.3 or 0.5 eV (5 or 48%) higher. Of eight with a partial or stray path, it lowered one by 1.05 eV (75% of those barriers' mean). Of 11 with no barrier, it gave a saddle in one. ", "Energies are electronic ones, extrapolated to no smearing, with no zero-point, thermal or entropy terms and no spin–orbit coupling. They hold for this slab and coverage, and the slab's size wasn't varied for this case.", "The usual search tries only some starts, at nearby pairs of sites, so for a dissociation it can miss a much easier route, such as an attack from another side or by a farther atom."], "doubts": ["Some of these results are doubtful; see the notes after them."], "reacting_bonds": {"mechanism_searched": "One C–F bond parts. The halves were drawn towards open atoms of the surface, but are free to end anywhere, or to part further.", "site_and_mechanism": "with only F drawn to Si", "bonds_to_break": ["F116–C113"], "pairs_that_the_search_drew_together": ["Si97–F116"]}, "outcome": "Two saddles were found on the path. The lowest product found with no other bond of the gas parted is CH₂F (on 1 C) + F (on 1 Si). At another site the product's fragments didn't hold, but parted further as DFT relaxed them, for a reaction energy of -4.62 eV in r²SCAN+rVV10.", "values": [{"quantity": "barrier", "definition": "The energy of saddle 1 less that of the path's start. It's the path's largest rise from a minimum to a later saddle.", "eV": {"r²SCAN+rVV10": 0.44, "HSE06-D3(BJ)": 0.67, "rev-vdW-DF2": 0.38, "RPBE": 0.43}, "agreement": "The slab's 3 methods with dispersion span 0.29 eV, or 66% of r²SCAN+rVV10's value.", "zero_point_term_to_add_eV": {"r²SCAN+rVV10": -0.1}}, {"quantity": "saddle's energy from the gas", "definition": "The energy of saddle 1 less that of the reactants apart. It's negative where the saddle lies below the gas's level.", "eV": {"r²SCAN+rVV10": -0.18, "HSE06-D3(BJ)": 0.1, "rev-vdW-DF2": -0.11, "RPBE": 0.47}, "agreement": "The slab's 3 methods with dispersion disagree on the sign, and span 0.28 eV, or 156% of r²SCAN+rVV10's value. RPBE, without dispersion, has the opposite sign to r²SCAN+rVV10.", "zero_point_term_to_add_eV": {"r²SCAN+rVV10": -0.08}}, {"quantity": "reverse barrier", "definition": "The energy of saddle 1 less that of the path's end. It's the largest such rise on the way back from the path's end.", "eV": {"r²SCAN+rVV10": 3.61, "HSE06-D3(BJ)": 3.3, "rev-vdW-DF2": 2.83, "RPBE": 2.77}, "agreement": "The slab's 3 methods with dispersion span 0.78 eV, or 22% of r²SCAN+rVV10's value.", "zero_point_term_to_add_eV": {"r²SCAN+rVV10": 0.04}}, {"quantity": "largest rise", "definition": "Each method's own largest rise from one state to a later one, between the reactants and the products, among the states that it calculated. In r²SCAN+rVV10 it's from the path's start to saddle 1.", "eV": {"r²SCAN+rVV10": 0.44, "HSE06-D3(BJ)": 0.67, "rev-vdW-DF2": 0.38, "RPBE": 0.47}, "agreement": "The slab's 3 methods with dispersion span 0.29 eV, or 66% of r²SCAN+rVV10's value.", "zero_point_term_to_add_eV": {"r²SCAN+rVV10": -0.1}}, {"quantity": "adsorption energy", "definition": "The energy of the path's start less that of the reactants apart. It's negative where the gas binds, before it reacts. Only places near the reacting sites were searched.", "eV": {"r²SCAN+rVV10": -0.62, "HSE06-D3(BJ)": -0.57, "rev-vdW-DF2": -0.49, "RPBE": 0.04}, "agreement": "The slab's 3 methods with dispersion agree on the sign, and span 0.13 eV, or 21% of r²SCAN+rVV10's value. RPBE, without dispersion, has the opposite sign to r²SCAN+rVV10.", "zero_point_term_to_add_eV": {"r²SCAN+rVV10": 0.02}}, {"quantity": "reaction energy", "definition": "The energy of the path's end less that of the reactants apart. It's negative where the step releases energy. The product is the minimum in which this path ends, and may not be the lowest.", "eV": {"r²SCAN+rVV10": -3.78, "HSE06-D3(BJ)": -3.19, "rev-vdW-DF2": -2.94, "RPBE": -2.3}, "agreement": "The slab's 3 methods with dispersion agree on the sign, and span 0.84 eV, or 22% of r²SCAN+rVV10's value. RPBE, without dispersion, has the same sign as r²SCAN+rVV10.", "zero_point_term_to_add_eV": {"r²SCAN+rVV10": -0.12}}, {"quantity": "reaction energy to the lowest product found", "definition": "The energy of the same bond's splitting, to the lowest product of a separate search over sites and conformers, which a learned potential proposed and DFT relaxed. No path to that product was calculated. This case's series take this value. In it C113 is bonded to H115, H114, F117 and C105; F116 is bonded to Si97.", "eV": {"r²SCAN+rVV10": -3.96, "HSE06-D3(BJ)": -3.89, "rev-vdW-DF2": -3.73, "RPBE": -2.99}, "agreement": "The slab's 3 methods with dispersion agree on the sign, and span 0.23 eV, or 6% of r²SCAN+rVV10's value. RPBE, without dispersion, has the same sign as r²SCAN+rVV10."}], "notes": ["Where two minima follow each other on the path, the saddle between them wasn't located. They can differ in conformation or in bonding."], "states": {"about": "All of these are r²SCAN+rVV10's, unless a key names another method. An atom's number is its place in the cell, and a bonded neighbour is any atom within about 1.3 times the sum of the covalent radii, which at a saddle can be a mere contact. Energies count from the surface before the step, with any arriving gas far away. An imaginary wavenumber is from DFT's curvature along a direction that the optimiser's model gave, so its size is a lower limit. Stiff vibrations are the harmonic ones above 1300 cm⁻¹, of the atoms around the reacting bonds alone. Atoms' moments are Hirshfeld's. A slab's gap and edges are those of the whole thin slab at its k-points, surface states and underside included, so they aren't the material's own. Those points omit Γ, so they can overstate even the slab's gap, and serve only to compare states. Where a molecule has no bound empty level, its LUMO is a state of its box. The dipole is the whole cell's, and is positive where its positive end is on top.", "in_order": [{"state": "the surface before the step", "is": "a minimum", "bonded_neighbours_Å": {"Si97": "C105 1.76, C112 1.77, C95 1.85"}, "bader_charges_e": {"Si97": 2.76}, "gap_eV": {"r²SCAN+rVV10": 1.4, "HSE06-D3(BJ)": 1.97}, "band_edges_from_the_vacuum_eV": {"r²SCAN+rVV10": {"highest_filled": -5.7, "lowest_empty": -4.3}, "HSE06-D3(BJ)": {"highest_filled": -6.03, "lowest_empty": -4.05}}, "dipole_e_Å": 0.0}, {"state": "the arriving gas", "is": "a molecule of CH₂F₂", "lengths_Å": {"F116–C113": 1.36}, "stiff_vibrations_per_cm": [1451, 1527, 3032, 3103], "bonded_neighbours_Å": {"C113": "H115 1.09, H114 1.09, F116 1.36, F117 1.36", "F116": "C113 1.36"}, "bader_charges_e": {"C113": 1.25, "F116": -0.67}, "homo_lumo_gap_eV": {"r²SCAN+rVV10": 8.46, "HSE06-D3(BJ)": 9.2}}, {"state": "the path's start", "is": "a minimum", "energy_eV": -0.62, "lengths_Å": {"F116–C113": 1.47, "Si97–F116": 1.94}, "stiff_vibrations_per_cm": [1415, 1506, 2999, 3167], "bonded_neighbours_Å": {"Si97": "C105 1.78, C112 1.79, C95 1.88, F116 1.94", "C113": "H115 1.09, H114 1.09, F117 1.33, F116 1.47", "F116": "C113 1.47, Si97 1.94"}, "bader_charges_e": {"Si97": 2.94, "C113": 1.05, "F116": -0.73, "sum over the atoms from the gas": -0.07}, "gap_eV": {"r²SCAN+rVV10": 1.41, "HSE06-D3(BJ)": 1.98}, "dipole_e_Å": 0.31}, {"state": "saddle 1", "is": "a saddle", "energy_eV": -0.18, "lengths_Å": {"F116–C113": 2.02, "Si97–F116": 1.67}, "imaginary_wavenumber_per_cm": 422, "stiff_vibrations_per_cm": [1508, 2834, 3214], "bonded_neighbours_Å": {"Si97": "F116 1.67, C105 1.80, C112 1.81, C95 1.91", "C113": "H115 1.08, H114 1.10, F117 1.29", "F116": "Si97 1.67"}, "bader_charges_e": {"Si97": 3.04, "C113": 0.78, "F116": -0.83, "sum over the atoms from the gas": -0.31}, "moments_muB": {"cell": 0.0, "C113": -0.2, "C105": 0.11}, "gap_eV": {"r²SCAN+rVV10": 0.16, "HSE06-D3(BJ)": 0.6}, "dipole_e_Å": 0.42}, {"state": "intermediate 1", "is": "a minimum", "energy_eV": -2.54, "lengths_Å": {"F116–C113": 3.53, "Si97–F116": 1.6}, "other_bonds_since_the_reactants": "Si103–C113 formed"}, {"state": "intermediate 2", "is": "a minimum", "energy_eV": -2.72, "lengths_Å": {"F116–C113": 4.09, "Si97–F116": 1.59}, "stiff_vibrations_per_cm": [1384, 3102, 3209], "bonded_neighbours_Å": {"Si97": "F116 1.59, C112 1.81, C105 1.84, C95 1.91", "C113": "H114 1.08, H115 1.09, F117 1.65, Si103 1.94", "F116": "Si97 1.59"}, "bader_charges_e": {"Si97": 3.07, "C113": -0.33, "F116": -0.89, "sum over the atoms from the gas": -1.73}, "moments_muB": {"cell": 2.0, "C105": 0.58, "C108": 0.57}, "gap_eV": {"r²SCAN+rVV10": 0.68, "HSE06-D3(BJ)": 1.28}, "dipole_e_Å": 0.23, "other_bonds_since_the_reactants": "Si100–F117 and Si103–C113 formed"}, {"state": "saddle 2", "is": "a saddle", "energy_eV": -2.71, "lengths_Å": {"F116–C113": 4.0, "Si97–F116": 1.59}, "imaginary_wavenumber_per_cm": 213, "stiff_vibrations_per_cm": [1373, 3106, 3219], "bonded_neighbours_Å": {"Si97": "F116 1.59, C112 1.81, C105 1.84, C95 1.91", "C113": "H114 1.08, H115 1.09, Si103 1.93", "F116": "Si97 1.59"}, "bader_charges_e": {"Si97": 3.07, "C113": -0.4, "F116": -0.89, "sum over the atoms from the gas": -1.8}, "moments_muB": {"cell": 2.0, "C105": 0.58, "C108": 0.57}, "gap_eV": {"r²SCAN+rVV10": 0.68, "HSE06-D3(BJ)": 1.28}, "dipole_e_Å": 0.25, "other_bonds_since_the_reactants": "Si100–F117 and Si103–C113 formed, and C113–F117 parted"}, {"state": "the path's end", "is": "a minimum", "energy_eV": -3.78, "lengths_Å": {"F116–C113": 3.2, "Si97–F116": 1.6}, "stiff_vibrations_per_cm": [1375, 3128, 3243], "bonded_neighbours_Å": {"Si97": "F116 1.60, C112 1.81, C105 1.84, C95 1.91", "C113": "H114 1.08, H115 1.09, Si103 1.83", "F116": "Si97 1.60"}, "bader_charges_e": {"Si97": 3.06, "C113": -0.84, "F116": -0.89, "sum over the atoms from the gas": -2.45}, "moments_muB": {"cell": 2.0, "C113": -0.65, "C108": 0.61, "C105": 0.58, "C111": 0.53}, "gap_eV": {"r²SCAN+rVV10": 0.71, "HSE06-D3(BJ)": 1.3}, "dipole_e_Å": -0.04, "other_bonds_since_the_reactants": "Si100–F117 and Si103–C113 formed, and C113–F117 parted"}]}, "structures": {"about": "Positions in Å of the reacting groups and the atoms that hold them, with the vacuum along +z. The minima and saddles are r²SCAN+rVV10's. The slab is periodic in its plane, so two bonded atoms may be printed a cell apart.", "saddle 1": "C95 6.21 10.69 13.77; Si97 5.24 10.00 15.26; Si100 10.84 14.99 15.05; Si103 9.09 12.49 14.98; C105 5.33 8.21 15.24; C112 3.59 10.74 15.19; C113 6.87 11.95 17.70; H114 6.56 12.67 16.93; H115 7.78 11.35 17.71; F116 6.00 10.43 16.69; F117 6.16 11.90 18.76", "saddle 2": "C95 6.21 10.69 13.77; Si97 5.26 10.12 15.33; Si100 10.71 15.04 15.22; Si103 8.97 12.56 15.22; C105 5.39 8.29 15.15; C112 3.57 10.75 15.20; C113 8.58 13.58 16.80; H114 7.69 14.18 16.93; H115 9.05 13.27 17.73; F116 6.01 10.53 16.68; F117 9.66 15.06 16.61", "the path's end": "C95 6.21 10.68 13.76; Si97 5.26 10.10 15.31; Si100 10.72 15.12 15.31; Si103 8.88 12.59 15.32; C105 5.38 8.28 15.15; C112 3.57 10.75 15.20; C113 8.13 12.94 16.94; H114 7.12 12.64 17.19; H115 8.73 13.36 17.75; F116 6.07 10.51 16.62; F117 9.96 15.55 16.65"}, "notes_on_the_results": {"doubts": ["By the path's end, C113–F117 parted too. The search didn't ask for that, and the energies include it.", "Another proposed path, which might be lower, came to nothing in DFT. It reacted in another way first.", "The total spin changes between saddle 1 and intermediate 1. The crossing between the spin states wasn't calculated, and may lie higher or slow the step.", "The program warned of the electronic state or energy of intermediate 1 (changed order).", "The program warned of the electronic state or energy of intermediate 2 (changed order).", "The program warned of the electronic state or energy of saddle 2 (changed order).", "DFT gives the path's end an imaginary vibration, of 219i cm⁻¹, so it may be no true minimum.", "The program warned of the electronic state or energy of the path's end (changed order)."]}, "run_times": ["search for the step's paths with the learned potential PET-MAD and D3(BJ) (117 atoms): 2,324 s on 16 vCPUs (AMD EPYC).", "starts for a second search with the learned potential PET-MAD and D3(BJ) (117 atoms): 334 s on 8 vCPUs (AMD EPYC).", "searches for saddles and their ends with a learned potential, and not DFT (117 atoms): 53 s on one shared H100.", "r²SCAN+rVV10 relaxation, with the learned potential PET-MAD choosing the steps, 10 runs (112 to 117 atoms): 67 to 446 s each on 16 vCPUs (AMD EPYC, AMD EPYC 9755, Intel Xeon, Intel Xeon 6975P-C).", "r²SCAN+rVV10 single point, with a search for lower electronic states, 19 runs (112 to 117 atoms): 85 to 624 s each on 16 vCPUs (AMD EPYC, AMD EPYC 9755, Intel Xeon, Intel Xeon 6975P-C, Intel Xeon Platinum 8488C).", "r²SCAN+rVV10 relaxation of a molecule in the DFT code, with the learned potential PET-MAD choosing the steps (5 atoms): 29 s on 8 vCPUs (AMD EPYC).", "r²SCAN+rVV10 single point of a molecule in the DFT code, with a search for lower electronic states (5 atoms): 26 s on 8 vCPUs (AMD EPYC).", "r²SCAN+rVV10 search for saddles and their ends in the DFT code, with the learned potential PET-MAD choosing the steps, 2 runs (117 atoms): 8,397 to 18,301 s each on 16 vCPUs (AMD EPYC).", "rev-vdW-DF2 single point, with a search for lower electronic states, 2 runs (112 to 117 atoms): 64 to 128 s each on 16 vCPUs (AMD EPYC, AMD EPYC 9755).", "RPBE single point, with a search for lower electronic states, 2 runs (112 to 117 atoms): 58 to 90 s each on 16 vCPUs (AMD EPYC 9755, Intel Xeon).", "HSE06-D3(BJ) single point, with a search for lower electronic states (117 atoms): 30 s on one H100.", "ωB97M-V single point, with a search for lower electronic states (117 atoms): 45 s on one H100.", "rev-vdW-DF2 single point of a molecule in the DFT code, with a search for lower electronic states (5 atoms): 11 s on 8 vCPUs (AMD EPYC).", "RPBE single point of a molecule in the DFT code, with a search for lower electronic states (5 atoms): 7 s on 8 vCPUs (AMD EPYC).", "HSE06-D3(BJ) single point of a molecule in the DFT code, with a search for lower electronic states (5 atoms): 12 s on 8 vCPUs (AMD EPYC).", "HSE06-D3(BJ) single point, with a search for lower electronic states (112 atoms): 342 s on 16 vCPUs (AMD EPYC).", "rev-vdW-DF2 single points on 5 structures in the DFT code, with a search for lower electronic states (117 atoms): 1,362 s on 16 vCPUs (AMD EPYC 9755).", "RPBE single points on 5 structures in the DFT code, with a search for lower electronic states (117 atoms): 1,005 s on 16 vCPUs (AMD EPYC 9755).", "HSE06-D3(BJ) single points on 5 structures in the DFT code, with a search for lower electronic states (117 atoms): 109 s on one H100.", "r²SCAN+rVV10 force constants by finite differences in the DFT code, 6 runs (112 to 117 atoms): 338 to 4,105 s each on 16 vCPUs (AMD EPYC 9755, Intel Xeon 6975P-C).", "r²SCAN+rVV10 force constants by finite differences in the DFT code (5 atoms): 101 s on 8 vCPUs (AMD EPYC)."]}